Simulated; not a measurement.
{"formula": "Zr5Nb", "space_group": "P-62m", "property": "plasma frequency and Fermi velocity", "method": {"name": "r²SCAN", "program": "The DFT code and BoltzTraP2 26.3.1", "known_error": "In our tests on 28 metals, its plasma frequencies missed the measured ones by 13% in the median and were mostly too high, most of all in the magnets Fe and FeSn, at 1.7 and 2.6 times the measured."}, "notes": ["BoltzTraP2 interpolated the bands from 854 irreducible k-points. The sums over the Fermi surface are at 300 K, without spin–orbit coupling. The plasma frequency is Drude's, unscreened. All electrons are taken to have one mean free path λ, which isn't calculated. Correlations that make electrons heavier are left out."], "values": {"plasma_frequency_eV": 3.16, "rms_fermi_velocity_1e5_m_per_s": 2.59, "resistivity_times_mean_free_path_1e-16_ohm_m2": 14.2, "lowest_plasma_frequency_eV": 3.02, "highest_plasma_frequency_eV": 3.42, "resistivity_times_mean_free_path_along_best_axis_1e-16_ohm_m2": 10.9, "resistivity_times_mean_free_path_along_worst_axis_1e-16_ohm_m2": 16.6}, "structure": {"cell": {"a": 5.525, "c": 5.113}, "sites": [["Zr", "2c", "1/3", "2/3", 0], ["Zr", "3g", 0.3192, 0, 0.5], ["Nb", "1a", 0, 0, 0]], "relaxed_in": "r²SCAN", "starting_structure": "a calculated one from the Open Quantum Materials Database"}, "ground_state": {"method": "r²SCAN", "program": "dft", "energy_above_hull_meV_per_atom": 106, "magnetic_order": "none"}, "notes_on_the_results": {"notes": ["The plasma frequency is 3.02 eV in the ab plane and 3.42 along c, with a root mean square of 3.16. On their own k-mesh, these sums have 1.28 states per eV and atom at the Fermi level.", "The resistivity times λ is 16.6 × 10⁻¹⁶ Ω m² in the ab plane and 10.9 along c, with a harmonic mean of 14.2."]}, "run_times": {"this_property": ["r²SCAN single point with band energies, 2 runs (6 atoms, 392 k-points): 16 s (bands at 60 k-points) and 19 s (bands at 133 k-points) on 4 vCPUs (Intel Xeon).", "r²SCAN single point with band energies, 5 runs (6 atoms, 392 k-points): from 10 s (bands at 320 k-points) to 23 s (bands at 854 k-points) on 16 vCPUs, summing to 73 s.", "BoltzTraP2, band interpolation and Boltzmann transport, 4 runs (6 atoms, 7 bands): from 3 s (60 irreducible k-points) to 11 s (854 irreducible k-points) on 4 vCPUs (AMD EPYC), summing to 22 s.", "Together these used 23 vCPU-minutes."]}}